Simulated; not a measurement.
{"formula": "Na2Ag2USe4", "space_group": "C2/m", "property": "refractive index and optical absorption", "method": {"name": "r²SCAN by independent particles, moved to HSE06's gap, without excitons, local fields, phonons or spin–orbit coupling", "program": "dft", "known_error": "We have no test on magnets, and in our tests on 54 other crystals with direct gaps over 1.2 eV, it missed the refractive index measured below the gap by 3% on average."}, "notes": ["Spin–orbit coupling, which is left out, splits a partly filled f shell, and may change the gap and this spectrum markedly.", "The onsets share the error of HSE06's gap. We have no test on such magnets, and in our tests on four magnetic dioxides of actinides HSE06 missed the measured gap by 0.3 eV on average.", "Coordinates of k are in the reciprocal axes of the conventional cell.", "The remaining notes are on the crystal's structure and ground state.", "A partly filled 5f shell has several states in r²SCAN, and a calculation can end in one that is up to 0.1 eV per atom above the lowest, with another gap and another ranking of the magnetic orders.", "The ground state's moments on uranium are the spins alone, without the orbital moments that spin–orbit coupling brings. The real moments on uranium, and their order, may be quite different, or they may vanish.", "r²SCAN puts the filled 5f levels of uranium too high and the empty ones too low, so the real gap may be much wider than r²SCAN's.", "r²SCAN can choose the wrong magnetic order, or give one to a crystal that really has none."], "caution": "Some of these results are doubtful; see the notes after them.", "structure": {"cell": {"a": 13.865, "b": 4.242, "c": 9.748, "beta": 128.4}, "sites": [["Na", "4i", 0.3714, 0, 0.2502], ["Ag", "4i", 0.3063, 0, 0.6235], ["U", "2a", 0, 0, 0], ["Se", "4i", 0.0571, 0, 0.3384], ["Se", "4i", 0.3279, 0, 0.9103]], "relaxed_in": "r²SCAN", "starting_structure": "a calculated one, made by putting other elements into a structure from the Materials Project or the Crystallography Open Database and relaxing it with the learned potential PET-OMat"}, "values": {"refractive_index_at_long_wavelengths": 2.42, "electronic_permittivity": 5.86, "refractive_index_at_589_nm": 2.64, "refractive_index_at_589_nm_by_polarisation": {"along a": 2.45, "perpendicular to the ab plane": 2.72, "along b": 2.75}, "birefringence_at_long_wavelengths": 0.175, "birefringence_at_589_nm": 0.299, "abbe_number": null, "onset_of_direct_absorption_at_1_per_μm_eV": 2.31, "onset_above_band_gap_eV": 0.46, "onset_of_direct_absorption_at_10_per_μm_eV": 2.9, "direct_absorption_at_589_nm_per_μm": 0.31, "efficiency_of_an_ideal_solar_cell_0.5_μm_thick_by_direct_absorption_percent": 14.5}, "ground_state": {"method": "r²SCAN", "program": "dft", "energy_above_hull_meV_per_atom": 20, "magnetic_order": "ferromagnetic", "kind_of_order_is_decided_in_this_method": false}, "notes_on_the_results": {"notes": ["Every transition is moved up by 1.39 eV, which makes the least direct gap 1.96 eV, as in HSE06. The band gap in HSE06 is 1.85 eV, and without phonons nothing is absorbed between the two.", "The transition across r²SCAN's least direct gap, at the zone-boundary point k = (0, 0, 0.5), is forbidden or nearly so: its Kane energy 2|p|²/m is under 0.01 eV. The first transition at that point whose mean Kane energy is 1 eV or more lies 2.81 eV higher.", "Direct absorption that is under 1 per μm, but can still matter in a thick piece, begins at the least direct gap of 1.96 eV.", "Some polarisation reaches 1 per μm at 2.17 eV, and at 2.38 eV all of them do, a spread of 0.21 eV. The first polarisation lies along b and the last at 3° from a, 90° apart.", "Up to 9 eV, the mean ε₂, smoothed by 0.1 eV, has peaks of 6.5 at 5.8 eV and 6.8 at 8.2 eV.", "Light of 589 nm lies above the direct gap, so the index there is the real part of a complex one, which we haven't tested and which can change fast with the wavelength. The mean index rises by 0.2409 from 656 to 486 nm, for an Abbe number of 6.8, which doesn't count, since the crystal absorbs at or near those wavelengths.", "Sunlight (AM1.5G) offers 18.3 mA/cm² above the band gap of 1.85 eV, of which a film 500 nm thick on a mirror, with no reflection at its front, absorbs 10.2 by direct transitions. With only the radiative loss of a perfect absorber with that gap, a film's efficiency would be 14.5%. That is as uncertain as the absorption near the edge.", "The shift exceeds the gap that it corrects, so the strength of the absorption near the edge is uncertain. Where that absorption is strong, the index is uncertain too, even at long wavelengths. In a magnet one shift for all transitions is crude, and those within an ion's own shell, which colour many such crystals, are missing. With uranium, spin–orbit coupling could lower the edge by anything from almost nothing to about 1.2 eV, and no value from this spectrum is corrected for that. If p, d or f levels of uranium form a band edge, spin–orbit coupling mixes them, which can brighten a weak or forbidden transition, though not one that parity forbids, and can shrink the spread between polarisations. r²SCAN misplaces the f levels of uranium, so the transitions from or to them are unreliable.", "The remaining notes are on the crystal's structure and ground state.", "The magnetic order is undecided, since the states that were compared may fill their orbitals differently.", "The gap depends on the magnetic order: on the k-points of the final runs in r²SCAN, an order with opposed spins at +9.5 meV per U has a gap about 0.3 eV wider than the given order's."]}, "run_times": {"this_property": ["HSE06 single point with band energies, 2 runs (9 atoms, 45 k-points, bands at 5 k-points, spin-polarised): 8.8 to 18 min each on 16 vCPUs (Intel Xeon).", "PBEsol+U single point, 2 runs (9 atoms, 24 k-points, spin-polarised): 6 to 70 s each on 4 vCPUs (AMD EPYC).", "PBEsol+U search for the lowest filling of the orbitals (9 atoms, 24 k-points, spin-polarised, light settings): 2.6 min on 4 vCPUs (AMD EPYC).", "r²SCAN single point with independent-particle optics, 2 runs (9 atoms, 180 k-points, spin-polarised): 1.9 min (1 k-point for the optics, 26 empty bands) and 8.6 min (54 empty bands, k·p interpolation between the k-points) on 16 vCPUs.", "Together these used 10 vCPU-hours."]}}